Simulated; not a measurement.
{"formula": "Bi(SO4)F", "space_group": "C2/m", "property": "Seebeck coefficient against doping and temperature", "of": {"carriers": "holes"}, "method": {"name": "Boltzmann equation at a constant relaxation time, on r²SCAN's bands with spin–orbit coupling", "program": "The DFT code and BoltzTraP2 26.3.1", "known_error": "In our only tests with gaps over 1 eV in r²SCAN, on three oxides and TiCoSb, whose gaps reach 2.2 eV, it fell short of all 14 measured coefficients, typically by a third."}, "notes": ["BoltzTraP2 interpolated the bands from 300 k-points that symmetry leaves distinct, and misses further points near the edges by about 1 meV.", "Each mass is that of one parabolic band with as many holes and the same conductivity or Seebeck coefficient.", "The values without an axis are for grains of all orientations side by side. In so low a symmetry the axes are the conductivity's principal ones, which are found anew at each doping and temperature.", "While one sign of carrier conducts, the coefficient depends on how the relaxation time changes with energy, and not on its length. The second set of values has scattering in proportion to the density of states, which in doped crystals missed measurements by more, nearly always falling short, and sometimes had the wrong sign.", "The highest power factor is sought among the dopings of 10¹⁷ to 10²¹ per cm³ that give the coefficient the carriers' own sign, and leave the Fermi level within 0.5 eV of the gap.", "Doping only moves the Fermi level in the static crystal's bands, which is crude at 10²¹ per cm³. Phonon drag and polarons are left out, and whether the crystal can be so doped or so heated isn't calculated.", "The remaining notes are on the crystal's structure and ground state.", "With spin–orbit coupling a gap in r²SCAN is usually too narrow, so it needn't be nearer the real one than the gap without."], "caution": "The crystal's structure or ground state is in some doubt; see the notes after the results.", "values": {"net_doping_per_cm3": [1e+18, 1e+19, 1e+20, 1e+21], "seebeck_coefficient_microvolt_per_K": {"300 K": [681, 483, 286, 99], "600 K": [742, 544, 346, 149], "900 K": [776, 578, 379, 181]}, "seebeck_coefficient_with_scattering_by_density_of_states_microvolt_per_K": {"300 K": [646, 448, 252, 66], "600 K": [708, 510, 312, 114], "900 K": [746, 548, 349, 151]}, "seebeck_coefficient_by_axis_microvolt_per_K": {"best conducting": {"300 K": [684, 486, 288, 104], "600 K": [746, 548, 350, 153], "900 K": [778, 580, 382, 183]}, "second": {"300 K": [675, 476, 279, 87], "600 K": [728, 530, 331, 132], "900 K": [762, 563, 365, 166]}, "third": {"300 K": [708, 510, 313, 137], "600 K": [788, 589, 391, 197], "900 K": [820, 622, 423, 225]}}, "conductivity_over_relaxation_time_1e18_per_ohm_m_s": {"300 K": [0.015, 0.15, 1.5, 13], "600 K": [0.011, 0.11, 1.1, 9.2], "900 K": [0.0077, 0.077, 0.76, 6.7]}, "conductivity_over_relaxation_time_by_axis_1e18_per_ohm_m_s": {"best conducting": {"300 K": [0.023, 0.23, 2.3, 20], "600 K": [0.017, 0.17, 1.7, 15], "900 K": [0.012, 0.12, 1.2, 11]}, "second": {"300 K": [0.02, 0.2, 1.9, 16], "600 K": [0.013, 0.13, 1.3, 10], "900 K": [0.0086, 0.086, 0.84, 7.1]}, "third": {"300 K": [0.0026, 0.026, 0.26, 2.6], "600 K": [0.0025, 0.025, 0.25, 2.4], "900 K": [0.0022, 0.022, 0.22, 2.1]}}, "fermi_level_below_the_valence_band_top_eV": {"300 K": [-0.15, -0.09, -0.03, 0.06], "600 K": [-0.35, -0.23, -0.11, 0.03], "900 K": [-0.58, -0.4, -0.22, -0.02]}, "conductivity_mass_in_electron_masses": {"300 K": [1.9, 1.9, 1.9, 2.2], "600 K": [2.6, 2.6, 2.6, 3.1], "900 K": [3.7, 3.7, 3.7, 4.2]}, "seebeck_mass_in_electron_masses": {"300 K": [4.3, 4.3, 4.2, 3.6], "600 K": [3.4, 3.4, 3.4, 3.0], "900 K": [3.0, 3.0, 3.0, 2.7]}, "highest_power_factor_over_relaxation_time_1e10_W_per_m_K2_s": {"300 K": 17, "600 K": 22, "900 K": 22}, "doping_at_that_power_factor_per_cm3": {"300 K": 4e+20, "600 K": 6e+20, "900 K": 9e+20}, "seebeck_coefficient_at_that_power_factor_microvolt_per_K": {"300 K": 174, "600 K": 191, "900 K": 194}, "gap_of_these_bands_eV": 3.84}, "structure": {"cell": {"a": 9.209, "b": 7.071, "c": 6.586, "beta": 106.52}, "sites": [["Bi", "4i", 0.2072, 0, 0.1424], ["S", "4i", 0.3479, 0, 0.7253], ["O", "4i", 0.2408, 0, 0.5124], ["O", "4i", 0.4957, 0, 0.2784], ["O", "8j", 0.1849, 0.3339, 0.1517], ["F", "4i", 0.0233, 0, 0.8226]], "relaxed_in": "r²SCAN", "starting_structure": "a calculated one from the Alexandria database"}, "ground_state": {"method": "r²SCAN", "program": "dft", "energy_above_hull_meV_per_atom": 12, "magnetic_order": "none"}, "notes_on_the_results": {"notes": ["The bands have a gap of 3.84 eV, against a gap of 4.74 eV without spin–orbit coupling.", "Within 0.3 eV of their top, the valence bands have maxima at the zone-boundary point k = (0.5, 0.5, 0) (2 valleys) and at a point near k = (0, 0.28, 0.5) (2 valleys, 0.22 eV lower). Here k is in the reciprocal axes of the conventional cell. Valleys with a barrier of under 15 meV between them count as one.", "The remaining notes are on the crystal's structure and ground state.", "Another structure of this formula, one built by analogy with a form of YSO₄F, in space group Pnma, lies 9 meV per atom below the crystal.", "Without spin–orbit coupling, a wide gap in r²SCAN of an oxide of Bi is typically within about 10% of the measured edge of absorption."]}, "run_times": {"this_property": ["r²SCAN+SOC single point with band energies, 3 runs (14 atoms, 48 k-points): from 15 s (bands at 57 k-points) to 42 s (bands at 197 k-points) on 16 vCPUs (Intel Xeon), summing to 78 s.", "BoltzTraP2, band interpolation and Boltzmann transport (14 atoms, 8 bands, 300 irreducible k-points): 6 s on 4 vCPUs (AMD EPYC).", "BoltzTraP2, band interpolation and search for valleys (14 atoms, 8 bands, 300 irreducible k-points): 3 s on 4 vCPUs (AMD EPYC).", "Together these used 21 vCPU-minutes."]}}